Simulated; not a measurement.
{"formula": "Sr3In5", "space_group": "Cmcm", "property": "Seebeck coefficient against doping and temperature", "of": {"carriers": "electrons"}, "method": {"name": "Boltzmann equation at a constant relaxation time, on r²SCAN's bands with spin–orbit coupling", "program": "The DFT code and BoltzTraP2 26.3.1", "known_error": "In our tests on six undoped semimetals at 300 K, it had the wrong sign in four, and missed the measured coefficients by 9 to 177 μV/K. In later tests with the DFT code on ScAs and WSi₂, whose bands overlap by over 1 eV, it had the right signs, and missed their small coefficients by up to 7 μV/K. Our only test on a doped crystal whose bands overlap by over 0.1 eV in r²SCAN was Cu₃SbSe₄, which is really a semiconductor, and there it missed measured coefficients by up to 340 μV/K. Our checks add no k-points between the lines that a note describes, so a value can occasionally be off by several times what they show, above all where many bands cross near an edge, as in a supercell."}, "notes": ["Each mass is that of one parabolic band with as many electrons and the same conductivity or Seebeck coefficient. Those are of the electrons alone, and count the undoped crystal's own among them. The Seebeck mass is null where no such band was found.", "The values without an axis are for grains of all orientations side by side.", "While one sign of carrier conducts, the coefficient depends on how the relaxation time changes with energy, and not on its length. The second set of values has scattering in proportion to the density of states, which in doped crystals missed measurements by more, nearly always falling short, and sometimes had the wrong sign. Among undoped semimetals it had the measured sign in CoSi, NbP, NbAs, TaAs and ScAs, but on r²SCAN's bands not in Fe₂VAl.", "Doping only moves the Fermi level in the static crystal's bands, which is crude at 10²¹ per cm³. Phonon drag and polarons are left out, and whether the crystal can be so doped or so heated isn't calculated."], "caution": "Some of these results are doubtful; see the notes after them.", "values": {"net_doping_per_cm3": [1e+18, 1e+19, 1e+20, 1e+21], "seebeck_coefficient_microvolt_per_K": {"300 K": [5, 5, 5, 12], "600 K": [12, 12, 13, 20], "900 K": [20, 20, 21, 27]}, "seebeck_coefficient_with_scattering_by_density_of_states_microvolt_per_K": {"300 K": [0, 0, 0, 7], "600 K": [4, 4, 4, 13], "900 K": [7, 8, 9, 20]}, "seebeck_coefficient_by_axis_microvolt_per_K": {"a": {"300 K": [2, 3, 3, 13], "600 K": [9, 9, 10, 21], "900 K": [16, 16, 17, 28]}, "b": {"300 K": [3, 3, 3, 1], "600 K": [6, 6, 6, 4], "900 K": [11, 11, 10, 7]}, "c": {"300 K": [12, 12, 13, 20], "600 K": [26, 26, 27, 34], "900 K": [36, 37, 37, 39]}}, "conductivity_over_relaxation_time_1e18_per_ohm_m_s": {"300 K": [130, 130, 130, 110], "600 K": [120, 120, 120, 110], "900 K": [120, 120, 120, 110]}, "conductivity_over_relaxation_time_by_axis_1e18_per_ohm_m_s": {"a": {"300 K": [230, 230, 230, 200], "600 K": [220, 220, 220, 200], "900 K": [220, 220, 210, 190]}, "b": {"300 K": [65, 65, 65, 64], "600 K": [66, 66, 65, 63], "900 K": [66, 66, 66, 63]}, "c": {"300 K": [87, 87, 85, 66], "600 K": [85, 85, 84, 67], "900 K": [85, 84, 83, 68]}}, "undoped_seebeck_coefficient_microvolt_per_K": {"300 K": 5, "600 K": 12, "900 K": 20}, "undoped_seebeck_coefficient_with_scattering_by_density_of_states_microvolt_per_K": {"300 K": 0, "600 K": 4, "900 K": 7}, "undoped_seebeck_coefficient_by_axis_microvolt_per_K": {"a": {"300 K": 2, "600 K": 9, "900 K": 16}, "b": {"300 K": 3, "600 K": 6, "900 K": 11}, "c": {"300 K": 12, "600 K": 26, "900 K": 36}}, "undoped_conductivity_over_relaxation_time_1e18_per_ohm_m_s": {"300 K": 130, "600 K": 120, "900 K": 120}, "undoped_conductivity_over_relaxation_time_by_axis_1e18_per_ohm_m_s": {"a": {"300 K": 230, "600 K": 220, "900 K": 220}, "b": {"300 K": 65, "600 K": 66, "900 K": 66}, "c": {"300 K": 87, "600 K": 85, "900 K": 85}}, "undoped_carriers_of_each_sign_per_cm3": {"300 K": 2.2e+21, "600 K": 2.2e+21, "900 K": 2.2e+21}, "fermi_level_above_the_conduction_band_bottom_eV": {"300 K": [0.89, 0.89, 0.9, 1.01], "600 K": [0.89, 0.9, 0.91, 1.01], "900 K": [0.9, 0.9, 0.91, 1.01]}, "conductivity_mass_in_electron_masses": {"300 K": [1.7, 1.7, 1.7, 1.9], "600 K": [1.7, 1.7, 1.7, 2.0], "900 K": [1.7, 1.7, 1.8, 2.0]}, "seebeck_mass_in_electron_masses": {"300 K": [null, null, null, null], "600 K": [null, null, null, null], "900 K": [0.091, 0.091, 0.09, 0.13]}, "overlap_of_these_bands_eV": 1.52}, "structure": {"cell": {"a": 4.981, "b": 12.007, "c": 16.772}, "sites": [["Sr", "4c", 0, 0.1347, 0.25], ["Sr", "8f", 0, 0.412, 0.1091], ["In", "4c", 0, 0.8443, 0.25], ["In", "8f", 0, 0.1162, 0.0333], ["In", "8f", 0, 0.2914, 0.6013]], "relaxed_in": "r²SCAN", "starting_structure": "a calculated one from the Materials Cloud three-dimensional crystals database, as copied in the data set Massive Atomic Diversity"}, "ground_state": {"method": "r²SCAN", "program": "dft", "energy_above_hull_meV_per_atom": 3, "magnetic_order": "none"}, "notes_on_the_results": {"notes": ["The undoped crystal's own electrons and holes change the coefficient by 10 μV/K or more up to 10²¹ per cm³ at 300 K, up to 10²¹ at 600 K and up to 10²¹ at 900 K, and the second set's often at heavier doping and lower temperature too. Those values, of which some even have their sign reversed, hang on the overlap, and on giving electrons and holes the same relaxation time. r²SCAN can close a real gap. HSE06 gives these bands no gap.", "The bands have an overlap of 1.52 eV, against an overlap of 1.42 eV without spin–orbit coupling. A narrow gap or an overlap can change much with the method, and these results with it.", "The sums count the calculated bands' states within 1.2 eV of the band edges, with BoltzTraP2's limit on the Fermi function's argument (fd._FD_XMAX) set to 60. For the second set, our script finds the mean squared velocity at each energy in bins of 0.005 meV, on up to eight randomly shifted k-meshes.", "BoltzTraP2 interpolated the bands from 2,613 k-points that symmetry leaves distinct, and misses further points in and around the overlap by about 2 meV. The crystal's lattice planes lie up to 16.8 Å apart, so each k-point near a band edge was put on a line of 16 across the zone, at right angles to those planes. As a check, the sums were repeated with lines of half as many, and with a Fourier series that is smoother from one line to the next, and on a coarser mesh of the interpolated bands, each time with other random shifts. That changes the given tables of Seebeck coefficients and conductivities by 2% or less, with a coefficient's size taken as at least 86 μV/K and at most 500.", "If the real crystal has a gap, even HSE06 may leave it too narrow or closed, since the structure was relaxed without one, which can move the bonds that set it.", "The undoped values hang on the overlap, and the coefficient above all on the assumption that electrons and holes have the same relaxation time.", "No doping that was calculated gives the coefficient the carriers' own sign, so they have no power factor."]}, "run_times": {"this_property": ["r²SCAN+SOC single point with band energies, 6 runs (16 atoms, 120 k-points): from 51 s (bands at 28 k-points) to 2.7 min (bands at 143 k-points) on 16 vCPUs (AMD EPYC), summing to 12 min.", "r²SCAN+SOC single point with band energies, 10 runs (16 atoms, 120 k-points, bands at 197 k-points): 3.1 to 8.4 min each on 16 vCPUs (Intel Xeon), summing to 56 min.", "BoltzTraP2, band interpolation and Boltzmann transport, 4 runs (16 atoms, 22 bands): from 59 s to 2.2 min (both of those: 2,613 irreducible k-points) on 4 vCPUs, summing to 6.3 min.", "Together these used 19 vCPU-hours."]}}